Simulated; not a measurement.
{"formula": "Ti2Mn2CoRhGe2", "space_group": "P-4m2", "property": "electric field gradients and quadrupole couplings", "method": {"name": "r²SCAN", "program": "dft", "known_error": "In our tests on 74 crystals, 83 quadrupole couplings of various elements lay typically 10% from the measured ones, and within 25% four times in five, though small ones can be far off."}, "notes": ["The gradients are for atoms at rest. Vzz is the tensor's principal value of largest size. A coupling is the size of eQVzz/h, for the isotope's tabulated quadrupole moment Q (Stone, IAEA, INDC(NDS)-0833, 2021). A site's number counts its element's sites in the structure's order.", "The remaining notes are on the crystal's structure and ground state.", "r²SCAN puts the magnetic metals Cr, Fe and Co too low in energy beside many of their compounds, so one that has been made can seem unstable, most of all where that element is among its competing phases.", "In an intermetallic compound, boride, carbide or silicide of a transition metal, the gap in r²SCAN can be too wide as well as too narrow."], "caution": "Some of these results are doubtful; see the notes after them.", "values": {"sites": {"Ti": {"Vzz_1e21_V_per_m2": 0.71, "asymmetry": 0.88, "isotope": "49Ti", "quadrupole_coupling_size_MHz": 4.27, "highest_NQR_line_MHz": 0.839}, "Mn1": {"Vzz_1e21_V_per_m2": -0.89, "asymmetry": 0.0, "isotope": "55Mn", "quadrupole_coupling_size_MHz": 7.07, "highest_NQR_line_MHz": 2.12}, "Mn2": {"Vzz_1e21_V_per_m2": 1.15, "asymmetry": 0.0, "isotope": "55Mn", "quadrupole_coupling_size_MHz": 9.17, "highest_NQR_line_MHz": 2.75}, "Co": {"Vzz_1e21_V_per_m2": -0.5, "asymmetry": 0.0, "Vzz_axis": "along c", "isotope": "59Co", "quadrupole_coupling_size_MHz": 5.08, "highest_NQR_line_MHz": 1.09}, "Rh": {"Vzz_1e21_V_per_m2": 1.0, "asymmetry": 0.0}, "Ge": {"Vzz_1e21_V_per_m2": 0.77, "asymmetry": 0.97, "isotope": "73Ge", "quadrupole_coupling_size_MHz": 3.65, "highest_NQR_line_MHz": 0.558}}}, "structure": {"cell": {"a": 4.14, "c": 5.868}, "sites": [["Ti", "2g", 0, 0.5, 0.2448], ["Mn", "1a", 0, 0, 0], ["Mn", "1c", 0.5, 0.5, 0.5], ["Co", "1b", 0.5, 0.5, 0], ["Rh", "1d", 0, 0, 0.5], ["Ge", "2g", 0, 0.5, 0.7581]], "relaxed_in": "r²SCAN", "starting_structure": "a calculated one from the Open Quantum Materials Database"}, "ground_state": {"method": "r²SCAN", "program": "dft", "energy_above_hull_meV_per_atom": 170, "magnetic_order": "none"}, "notes_on_the_results": {"notes": ["By Löwdin's projections, Co's d orbitals hold 7.98 electrons, and dxy + dx²−y² − (dxz + dyz)/2 − dz² is −0.01, with z along the axis of Vzz. These counts move charge from anions to cations, so they compare only between sites with like neighbours, and to about 0.03 electron. A positive imbalance makes Vzz more positive, but uneven p orbitals, which aren't counted, often outweigh it.", "Where the asymmetry is near 1, Vzz's sign and axis say little."]}, "run_times": {"this_property": ["r²SCAN single point with electric field gradients (8 atoms, 3,920 k-points): 32 s on 16 vCPUs (AMD EPYC).", "r²SCAN single point with electric field gradients (8 atoms, 1,792 k-points): 51 s on 4 vCPUs (AMD EPYC).", "r²SCAN single point (8 atoms, 864 k-points): 40 s on 4 vCPUs (AMD EPYC).", "Together these used 15 vCPU-minutes."]}}